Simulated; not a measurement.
{"material": "amorphous SiO₂/largely crystalline HfO₂ with an oxide layer of 75% In and 25% Ge", "family": "dipole layers between amorphous silica and largely crystalline hafnia", "design": {"dopant": "Ge", "codopant": "In", "share": 75}, "added_cations_1e14_per_cm2": {"Ge": 1.81, "In": 5.44}, "method": "Learned potentials made this structure. NEP89 quenched the two films, and PET-MAD relaxed them, and then, with every mass set to 25 u, melted the middle of the stack at 5000 K, held it at 3200 K for 4.5 ps, cooled it to 1400 K in 9 ps and then to 100 K, and relaxed it. r²SCAN at 500 eV (PAW, Γ point, dipole correction) then relaxed it for up to 12 steps, towards 0.12 eV/Å. Atoms tagged 0 stayed where the potentials put them, and those tagged 2 moved as one body. The undoped stacks' and crystalline oxides' values were calculated beforehand in the DFT code, with the same PAW files. A threshold shift is the vacuum step of a blank, which is the same stack with a layer of HfO₂, less this stack's.", "check_against_measurements": "This method missed its check: for six elements, differences between mean shifts were 0.32 V off, where 0.25 was allowed and predicting no change gives 0.44. That supports a large change's direction, and not its size. The other quantities are unchecked. No measured shift was compared for Ge. No measured shift was compared for In.", "limits": "There is no silicon channel, gate metal or fixed charge, and the layer was put at the interface by hand. The potentials have no explicit long-range electrostatics. PET-MAD's energies favour large dipoles more than r²SCAN's do, so it probably exaggerates differences between layers. The slab's free faces can set its gap. The melt's height is fixed by an assumed volume for each oxide, which the added thickness mostly repeats.", "note": "This is one small glass. Its step scatters from glass to glass by 0.6 to 1.2 V, depending on the layer, so only the mean of many is a prediction. A state's shares are as the DFT code divides it among the atoms, and another division would give other shares.", "zero_of_the_shifts": "The blank only adds HfO₂ to HfO₂, which should shift nothing, yet its vacuum step lies 0.26 ± 0.05 V from that of the stack with no layer, for an unknown cause. So the zero of these shifts is unsure by about that much, and those from the blank were mostly more negative than the measured ones. This layer's mean shift is negative from the blank and positive from the stack with no layer, so the calculation doesn't show which way it moves a threshold.", "threshold_shift_of_all_cells_V": {"mean": -0.143, "standard_error": 0.076, "cells": 127, "mean_from_the_stack_with_no_layer": 0.118}, "r2SCAN": {"vacuum_step_hafnia_less_silica_eV": -1.844, "slab_gap_eV": 3.114, "highest_filled_state_shares": {"O": 0.95, "Si": 0.02, "Hf": 0.0, "Ge": 0.0, "In": 0.03}, "lowest_empty_state_shares": {"O": 0.57, "Si": 0.02, "Hf": 0.05, "Ge": 0.04, "In": 0.32}, "threshold_shift_V": 0.204, "largest_force_left_eV_per_angstrom": 0.054, "dopants": {"Ge": {"effective_coordination_number": 3.9, "oxygen_bond_angstrom": 1.766, "share_of_its_oxygens_on_Si": 0.0, "share_of_its_oxygens_on_Hf": 0.75}, "In": {"effective_coordination_number": 5.2, "oxygen_bond_angstrom": 2.164, "share_of_its_oxygens_on_Si": 0.26, "share_of_its_oxygens_on_Hf": 0.65}}, "Si_O_Si_bridges": 45, "oxygens_on_one_Si": 6, "O_O_bonds": 0}, "HSE06_on_that_structure": {"vacuum_step_hafnia_less_silica_eV": -1.957, "slab_gap_eV": 4.192}, "structure_from_the_learned_potentials": {"cell_angstrom": [10.5, 10.5, 29.0], "elements": "O O Si O Si O Si O O O O Si O Si O O Si O O O O O O Si O O O O Si O O O Si Si Si O O Si O O Si O Si O O Si Si O O Si O Si Si O Si Si O O O O O O O O O O O Si O O Si Si O O Hf Hf O O O Hf Hf O O O O Hf Hf O Hf O Hf Hf O O O O O O O Hf Hf O O O O O O O O O Hf Hf O O O Hf Hf O O Hf O Hf O O O O Hf O Hf Hf O Hf Hf O O O O O Hf O Hf O O O O O O Ge O Ge O O In O O O In O O O O In In In In", "tags": "000011001110110101010000001100001000010110110011101011110100011001001010111221221112122122212111212211112111122112121222212221112221122212121221111111111111111111111", "positions_angstrom": [[2.664, 7.051, 7.457], [5.564, 3.476, 7.929], [6.219, 0.589, 6.959], [2.446, 10.055, 8.869], [4.608, 4.153, 11.711], [5.465, 0.253, 12.873], [6.163, 3.412, 6.428], [1.375, 8.033, 5.424], [10.216, 0.274, 16.077], [6.832, 6.653, 10.061], [9.593, 10.492, 12.593], [8.824, 4.387, 7.246], [3.43, 9.897, 11.598], [7.181, 2.54, 12.4], [7.292, 1.156, 8.071], [0.92, 5.773, 11.164], [5.41, 6.345, 5.935], [4.167, 7.077, 9.798], [6.736, 7.254, 5.625], [0.226, 10.202, 10.126], [0.376, 8.959, 7.676], [8.032, 5.595, 7.926], [9.531, 3.603, 8.486], [0.558, 3.048, 8.508], [3.46, 4.846, 8.507], [6.916, 9.828, 6.224], [5.128, 5.686, 11.784], [7.294, 1.938, 10.89], [0.179, 8.973, 6.078], [4.008, 6.889, 5.241], [3.392, 2.081, 8.529], [5.607, 4.732, 5.611], [1.414, 4.239, 11.396], [7.649, 8.38, 6.416], [3.836, 6.4, 8.384], [9.908, 4.815, 6.106], [5.872, 1.86, 5.962], [9.574, 9.74, 11.169], [5.21, 6.528, 7.533], [1.317, 7.863, 9.81], [9.746, 3.529, 13.577], [7.77, 8.082, 8.027], [5.436, 6.971, 10.825], [9.463, 6.641, 9.611], [9.162, 8.438, 5.779], [3.307, 0.58, 7.906], [7.998, 6.792, 8.969], [7.398, 1.671, 13.831], [8.225, 10.089, 10.295], [0.934, 4.253, 6.0], [0.573, 3.799, 12.697], [4.21, 3.451, 8.792], [7.15, 0.718, 9.782], [5.682, 3.274, 12.675], [1.083, 9.29, 9.097], [5.055, 9.925, 11.514], [0.987, 2.714, 5.379], [4.792, 3.436, 10.291], [1.383, 4.032, 7.53], [1.86, 5.415, 5.367], [4.829, 0.07, 7.655], [1.131, 3.307, 10.049], [5.6, 8.363, 11.602], [2.594, 0.757, 6.451], [7.766, 3.491, 6.447], [4.577, 8.707, 14.707], [0.278, 0.039, 5.571], [2.464, 6.873, 5.837], [5.69, 0.078, 10.141], [0.528, 1.597, 7.76], [0.153, 7.074, 10.595], [1.073, 1.298, 6.23], [2.032, 8.631, 17.828], [6.487, 7.567, 16.448], [8.686, 5.213, 19.592], [2.403, 8.721, 23.339], [0.933, 8.724, 21.945], [8.483, 3.506, 12.526], [8.904, 8.732, 21.738], [2.405, 1.719, 23.338], [8.721, 8.598, 19.651], [7.072, 9.144, 18.75], [7.038, 1.446, 18.696], [1.258, 10.472, 23.759], [10.123, 2.116, 14.328], [2.404, 5.217, 23.336], [10.321, 3.47, 22.223], [1.41, 3.705, 16.112], [7.658, 5.223, 23.323], [3.702, 6.97, 23.708], [5.067, 6.972, 22.233], [3.223, 1.642, 19.627], [3.701, 10.47, 23.714], [3.488, 1.714, 14.66], [2.245, 3.437, 19.713], [4.521, 1.795, 18.097], [8.904, 1.722, 21.741], [9.44, 2.651, 17.774], [0.936, 5.22, 21.94], [5.065, 10.471, 22.235], [3.481, 5.226, 19.649], [6.465, 3.07, 16.374], [4.705, 10.464, 20.066], [4.767, 6.996, 20.08], [3.65, 8.725, 21.753], [9.373, 4.582, 14.748], [10.037, 6.918, 20.099], [4.754, 3.47, 20.111], [2.223, 6.954, 19.795], [6.179, 8.723, 21.939], [5.068, 3.471, 22.232], [0.812, 3.526, 18.244], [7.525, 6.876, 19.699], [6.182, 1.72, 21.946], [10.116, 3.486, 20.082], [10.323, 6.972, 22.221], [3.308, 8.702, 19.61], [8.954, 6.975, 23.691], [6.511, 10.47, 23.757], [7.656, 8.723, 23.324], [8.907, 5.224, 21.738], [6.033, 7.0, 18.293], [1.257, 3.472, 23.759], [8.953, 10.474, 23.701], [3.654, 1.718, 21.752], [2.146, 10.413, 19.718], [8.991, 0.326, 14.415], [10.061, 5.249, 18.062], [7.659, 1.72, 23.328], [10.319, 10.474, 22.226], [3.702, 3.467, 23.708], [5.708, 0.006, 18.24], [8.741, 1.941, 19.581], [6.182, 5.223, 21.938], [6.512, 3.475, 23.754], [1.26, 6.969, 23.754], [4.893, 5.225, 18.205], [8.952, 3.473, 23.694], [0.767, 6.964, 18.312], [3.653, 5.218, 21.752], [6.005, 3.411, 18.428], [0.935, 1.723, 21.944], [6.513, 6.974, 23.752], [9.667, 0.063, 19.817], [3.472, 6.117, 15.494], [2.038, 9.896, 15.024], [7.386, 5.088, 17.894], [2.08, 5.332, 16.108], [1.019, 6.755, 16.209], [6.186, 8.919, 15.386], [2.154, 5.233, 17.975], [5.89, 0.039, 16.2], [1.499, 1.523, 15.527], [7.49, 3.572, 19.9], [4.607, 8.642, 18.041], [2.979, 4.133, 11.923], [0.58, 10.269, 17.986], [7.688, 9.345, 14.625], [9.884, 8.163, 11.555], [1.605, 1.638, 17.816], [9.908, 8.484, 18.072], [5.543, 1.805, 14.949], [8.392, 4.028, 16.39], [2.862, 8.152, 15.878], [3.454, 10.324, 13.599]]}, "structure_after_r2SCAN": {"cell_angstrom": [10.5, 10.5, 29.0], "elements": "O O Si O Si O Si O O O O Si O Si O O Si O O O O O O Si O O O O Si O O O Si Si Si O O Si O O Si O Si O O Si Si O O Si O Si Si O Si Si O O O O O O O O O O O Si O O Si Si O O Hf Hf O O O Hf Hf O O O O Hf Hf O Hf O Hf Hf O O O O O O O Hf Hf O O O O O O O O O Hf Hf O O O Hf Hf O O Hf O Hf O O O O Hf O Hf Hf O Hf Hf O O O O O Hf O Hf O O O O O O Ge O Ge O O In O O O In O O O O In In In In", "tags": "000011001110110101010000001100001000010110110011101011110100011001001010111221221112122122212111212211112111122112121222212221112221122212121221111111111111111111111", "positions_angstrom": [[2.664, 7.051, 7.457], [5.564, 3.476, 7.929], [6.219, 0.589, 6.959], [2.446, 10.055, 8.869], [4.508, 4.221, 11.687], [5.128, 0.308, 12.748], [6.163, 3.412, 6.428], [1.375, 8.033, 5.424], [9.732, 0.198, 15.789], [6.831, 6.668, 10.074], [9.461, 10.479, 12.468], [8.824, 4.387, 7.246], [3.318, 9.77, 11.316], [7.054, 2.586, 12.243], [7.292, 1.156, 8.071], [0.876, 5.78, 11.155], [5.41, 6.345, 5.935], [4.166, 7.093, 9.79], [6.736, 7.254, 5.625], [0.202, 10.196, 10.089], [0.376, 8.959, 7.676], [8.032, 5.595, 7.926], [9.531, 3.603, 8.486], [0.558, 3.048, 8.508], [3.46, 4.846, 8.507], [6.916, 9.828, 6.224], [5.087, 5.724, 11.786], [7.166, 1.928, 10.774], [0.179, 8.973, 6.078], [4.008, 6.889, 5.241], [3.392, 2.081, 8.529], [5.607, 4.732, 5.611], [1.338, 4.246, 11.386], [7.649, 8.38, 6.416], [3.836, 6.4, 8.384], [9.908, 4.815, 6.106], [5.872, 1.86, 5.962], [9.512, 9.711, 11.074], [5.21, 6.528, 7.533], [1.317, 7.86, 9.805], [9.543, 3.527, 13.408], [7.77, 8.082, 8.027], [5.428, 6.996, 10.82], [9.463, 6.642, 9.57], [9.162, 8.438, 5.779], [3.307, 0.58, 7.906], [7.986, 6.791, 8.962], [7.181, 1.693, 13.628], [8.176, 10.054, 10.198], [0.934, 4.253, 6.0], [0.451, 3.819, 12.662], [4.21, 3.451, 8.792], [7.098, 0.679, 9.717], [5.556, 3.3, 12.624], [1.089, 9.284, 9.085], [4.929, 9.896, 11.4], [0.987, 2.714, 5.379], [4.743, 3.472, 10.298], [1.383, 4.032, 7.53], [1.86, 5.415, 5.367], [4.829, 0.07, 7.655], [1.112, 3.29, 10.054], [5.574, 8.388, 11.606], [2.594, 0.757, 6.451], [7.766, 3.491, 6.447], [4.075, 8.633, 14.25], [0.278, 0.039, 5.571], [2.464, 6.873, 5.837], [5.647, 0.03, 10.076], [0.528, 1.597, 7.76], [0.136, 7.075, 10.562], [1.073, 1.298, 6.23], [1.315, 8.614, 17.401], [5.932, 7.539, 15.987], [7.961, 5.195, 19.085], [1.609, 8.711, 22.833], [0.138, 8.714, 21.44], [8.346, 3.55, 12.283], [8.109, 8.722, 21.232], [1.61, 1.709, 22.832], [7.97, 8.564, 19.15], [6.303, 9.102, 18.292], [6.319, 1.4, 18.211], [0.463, 10.462, 23.254], [9.809, 2.067, 14.078], [1.61, 5.207, 22.83], [9.526, 3.46, 21.717], [0.934, 3.66, 15.71], [6.863, 5.213, 22.817], [2.908, 6.96, 23.203], [4.272, 6.962, 21.727], [2.501, 1.651, 19.111], [2.906, 10.46, 23.208], [3.003, 1.659, 14.22], [1.506, 3.446, 19.257], [3.816, 1.773, 17.578], [8.109, 1.712, 21.235], [8.762, 2.595, 17.289], [0.141, 5.21, 21.434], [4.27, 10.461, 21.73], [2.748, 5.22, 19.156], [5.838, 3.053, 15.907], [3.958, 10.432, 19.542], [4.023, 7.009, 19.565], [2.855, 8.715, 21.247], [9.038, 4.572, 14.532], [9.286, 6.891, 19.598], [4.001, 3.429, 19.6], [1.472, 6.946, 19.332], [5.385, 8.713, 21.434], [4.274, 3.46, 21.727], [0.127, 3.52, 17.76], [6.784, 6.847, 19.208], [5.387, 1.71, 21.44], [9.365, 3.479, 19.586], [9.528, 6.962, 21.716], [2.588, 8.67, 19.114], [8.16, 6.965, 23.185], [5.717, 10.459, 23.252], [6.862, 8.713, 22.819], [8.113, 5.214, 21.232], [5.337, 6.962, 17.776], [0.462, 3.462, 23.254], [8.158, 10.464, 23.196], [2.859, 1.708, 21.246], [1.419, 10.395, 19.286], [8.601, 0.257, 14.177], [9.35, 5.222, 17.558], [6.864, 1.71, 22.823], [9.524, 10.464, 21.72], [2.907, 3.457, 23.203], [4.991, -0.016, 17.724], [8.008, 1.919, 19.078], [5.387, 5.213, 21.433], [5.718, 3.465, 23.248], [0.465, 6.959, 23.248], [4.178, 5.198, 17.728], [8.158, 3.463, 23.188], [0.044, 6.959, 17.807], [2.859, 5.208, 21.247], [5.281, 3.387, 17.919], [0.141, 1.713, 21.438], [5.719, 6.963, 23.247], [8.933, 0.04, 19.372], [2.92, 6.095, 15.132], [1.561, 9.858, 14.669], [6.672, 5.088, 17.393], [1.483, 5.328, 15.66], [0.43, 6.75, 15.73], [5.69, 8.891, 14.906], [1.442, 5.247, 17.531], [5.341, -0.007, 15.73], [1.096, 1.466, 15.173], [6.754, 3.55, 19.374], [3.854, 8.595, 17.447], [2.897, 4.188, 11.916], [-0.076, 10.252, 17.667], [7.236, 9.315, 14.236], [9.851, 8.159, 11.506], [0.99, 1.645, 17.427], [9.173, 8.464, 17.594], [5.087, 1.752, 14.435], [7.735, 4.012, 15.934], [2.384, 8.134, 15.54], [2.979, 10.255, 13.245]]}, "run_times": ["melt and quench of 2 cells with the learned potential PET-MAD, 64 runs (165 atoms): 2,403 to 6,592 s each on 4 vCPUs (AMD EPYC, Intel Xeon).", "r²SCAN relaxation, 128 runs (165 atoms): 144 to 1,420 s each on 16 vCPUs (AMD EPYC, Intel Xeon).", "HSE06 single point, 4 runs (165 atoms): 436 to 690 s each on 16 vCPUs (AMD EPYC, Intel Xeon)."]}